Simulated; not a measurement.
{"formula": "AgCuSc2O4", "space_group": "P-6m2", "property": "spin–orbit splittings at the band edges", "method": {"name": "r²SCAN with spin–orbit coupling", "program": "dft", "known_error": "In our tests on 11 semiconductors with no atom heavier than tellurium, r²SCAN's split-off energies were typically 5% under the measured ones (in Carrier and Wei, arXiv:cond-mat/0403409), while its gaps are usually too narrow, and its spin splittings have had only one test against measurement (Sakano et al., arXiv:1205.3005)."}, "notes": ["The bands, and so the gap, were made self-consistent with spin–orbit coupling, with no atom moved.", "The remaining notes are on the crystal's structure and ground state.", "r²SCAN binds monovalent Cu in oxides too weakly against divalent Cu and the metal, by about 0.1 eV for each Cu atom in our test against measurement. So it makes Cu₂O unstable against CuO and Cu, though the real one is stable.", "r²SCAN puts Cu's and Ag's filled d levels too high, so such a compound's gap is typically 0.8 to 1.5 eV too narrow, and can close."], "values": {"r²SCAN_gap_without_the_coupling_eV": 2.01, "r²SCAN_gap_with_the_coupling_eV": 2.0, "valence_top_at": "H", "conduction_bottom_at": "Γ", "valence_spin_splitting_meV": 4, "conduction_spin_splitting_meV": 0, "conduction_spin_splitting_coefficient_α_eV_Å": "under 0.05"}, "structure": {"cell": {"a": 3.21, "c": 11.877}, "sites": [["Ag", "1a", 0, 0, 0], ["Cu", "1d", "1/3", "2/3", 0.5], ["Sc", "2i", "2/3", "1/3", 0.2608], ["O", "2g", 0, 0, 0.1748], ["O", "2h", "1/3", "2/3", 0.3467]], "relaxed_in": "r²SCAN", "starting_structure": "a calculated one from the Open Quantum Materials Database"}, "ground_state": {"method": "r²SCAN", "program": "dft", "energy_above_hull_meV_per_atom": 59, "magnetic_order": "none"}, "notes_on_the_results": {"notes": ["Without the coupling, neither edge is a threefold level that lies clear of the other bands, so no split-off energy is given.", "Spins at the valence edge: the band's two branches lie 3.9 meV apart. The edge is a valley away from the k-points at which time reversal makes them meet, so it has no linear coefficient.", "Spins at the conduction edge: the band's two branches lie within 1 meV of each other. Near Γ they have no splitting that is linear in k, or one with a coefficient under 0.05 eV Å."]}, "run_times": {"this_property": ["r²SCAN+SOC single point with band energies (8 atoms, 98 k-points, with a search for the band edges over many further k-points): 15 s on 16 vCPUs (AMD EPYC)."]}}